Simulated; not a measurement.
{"formula": "BaRhGa", "space_group": "P4/nmm", "property": "electric field gradients and quadrupole couplings", "method": {"name": "r²SCAN+rVV10", "program": "dft", "known_error": "In our tests on 74 crystals, 83 quadrupole couplings of various elements lay typically 10% from the measured ones, and within 25% four times in five, though small ones can be far off."}, "notes": ["The gradients are for atoms at rest. Vzz is the tensor's principal value of largest size. A coupling is the size of eQVzz/h, for the isotope's tabulated quadrupole moment Q (Stone, IAEA, INDC(NDS)-0833, 2021)."], "caution": "Some of these results are doubtful; see the notes after them.", "values": {"sites": {"Ba": {"Vzz_1e21_V_per_m2": -3.07, "asymmetry": 0.0, "isotope": "137Ba", "quadrupole_coupling_size_MHz": 17.5, "highest_NQR_line_MHz": 8.77}, "Rh": {"Vzz_1e21_V_per_m2": 7.36, "asymmetry": 0.0}, "Ga": {"Vzz_1e21_V_per_m2": -1.44, "asymmetry": 0.0, "Vzz_axis": "along c", "isotope": "69Ga", "quadrupole_coupling_size_MHz": 5.95, "highest_NQR_line_MHz": 2.97}}}, "structure": {"origin_choice": 2, "cell": {"a": 4.444, "c": 8.001}, "sites": [["Ba", "2c", 0.25, 0.25, 0.3025], ["Rh", "2a", 0.75, 0.25, 0], ["Ga", "2c", 0.25, 0.25, 0.854]], "relaxed_in": "r²SCAN+rVV10", "starting_structure": "a calculated one from the Open Quantum Materials Database"}, "ground_state": {"method": "r²SCAN+rVV10", "program": "dft", "energy_above_hull_meV_per_atom": 0, "magnetic_order": "none"}, "notes_on_the_results": {"notes": ["By Löwdin's projections, Ga's p orbital along the axis of Vzz holds 0.87 electrons, and the two across it 0.68 each on average. These counts move charge from anions to cations, so they compare only between sites with like neighbours, and to about 0.03 electron. In our tests an imbalance of under 0.2 electron followed the gradient poorly.", "At Ba and Rh, a coarser mesh of k-points may change the gradient by up to a quarter, or by 0.04 × 10²¹ V/m² where it is small.", "The remaining notes are on the crystal's structure and ground state.", "The ground state's bands, in r²SCAN+rVV10, touch or overlap only slightly, and that functional can close a real gap."]}, "run_times": {"this_property": ["r²SCAN+rVV10 single point with electric field gradients (6 atoms, 2,366 k-points): 11 s on 16 vCPUs (AMD EPYC).", "r²SCAN+rVV10 single point with electric field gradients (6 atoms, 1,152 k-points): 24 s on 4 vCPUs (AMD EPYC).", "r²SCAN+rVV10 single point (6 atoms, 576 k-points): 24 s on 4 vCPUs (AMD EPYC).", "Together these used 6.1 vCPU-minutes."]}}